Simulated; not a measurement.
{"material": "amorphous SiO₂/largely crystalline HfO₂ with an oxide layer of 75% Y and 25% Ga", "family": "dipole layers between amorphous silica and largely crystalline hafnia", "design": {"dopant": "Ga", "codopant": "Y", "share": 75}, "added_cations_1e14_per_cm2": {"Ga": 1.81, "Y": 5.44}, "method": "Learned potentials made this structure. NEP89 quenched the two films, and PET-MAD relaxed them, and then, with every mass set to 25 u, melted the middle of the stack at 5000 K, held it at 3200 K for 4.5 ps, cooled it to 1400 K in 9 ps and then to 100 K, and relaxed it. r²SCAN at 500 eV (PAW, Γ point, dipole correction) then relaxed it for up to 12 steps, towards 0.12 eV/Å. Atoms tagged 0 stayed where the potentials put them, and those tagged 2 moved as one body. The undoped stacks' and crystalline oxides' values were calculated beforehand in the DFT code, with the same PAW files. A threshold shift is the vacuum step of a blank, which is the same stack with a layer of HfO₂, less this stack's.", "check_against_measurements": "This method missed its check: for six elements, differences between mean shifts were 0.32 V off, where 0.25 was allowed and predicting no change gives 0.44. That supports a large change's direction, and not its size. The other quantities are unchecked. No measured shift was compared for Ga. Measured with Y alone, in other stacks: −0.14 V for 0.1 nm of its oxide, and −0.22 V for 0.7 nm (Zheng et al., IEEE Transactions on Electron Devices, 2022).", "limits": "There is no silicon channel, gate metal or fixed charge, and the layer was put at the interface by hand. The potentials have no explicit long-range electrostatics. PET-MAD's energies favour large dipoles more than r²SCAN's do, so it probably exaggerates differences between layers. The slab's free faces can set its gap. The melt's height is fixed by an assumed volume for each oxide, which the added thickness mostly repeats.", "note": "This is one small glass. Its step scatters from glass to glass by 0.6 to 1.2 V, depending on the layer, so only the mean of many is a prediction. A state's shares are as the DFT code divides it among the atoms, and another division would give other shares.", "zero_of_the_shifts": "The blank only adds HfO₂ to HfO₂, which should shift nothing, yet its vacuum step lies 0.26 ± 0.05 V from that of the stack with no layer, for an unknown cause. So the zero of these shifts is unsure by about that much, and those from the blank were mostly more negative than the measured ones. This layer's mean shift is negative from the blank and positive from the stack with no layer, so the calculation doesn't show which way it moves a threshold.", "threshold_shift_of_all_cells_V": {"mean": -0.229, "standard_error": 0.067, "cells": 128, "mean_from_the_stack_with_no_layer": 0.036}, "r2SCAN": {"vacuum_step_hafnia_less_silica_eV": -1.159, "slab_gap_eV": 4.384, "highest_filled_state_shares": {"Si": 0.01, "O": 0.96, "Hf": 0.03, "Y": 0.01, "Ga": 0.0}, "lowest_empty_state_shares": {"Si": 0.04, "O": 0.5, "Hf": 0.22, "Y": 0.17, "Ga": 0.06}, "threshold_shift_V": -0.619, "largest_force_left_eV_per_angstrom": 0.113, "dopants": {"Ga": {"effective_coordination_number": 3.88, "oxygen_bond_angstrom": 1.866, "share_of_its_oxygens_on_Si": 0.25, "share_of_its_oxygens_on_Hf": 0.62}, "Y": {"effective_coordination_number": 5.14, "oxygen_bond_angstrom": 2.262, "share_of_its_oxygens_on_Si": 0.42, "share_of_its_oxygens_on_Hf": 0.58}}, "Si_O_Si_bridges": 43, "oxygens_on_one_Si": 10, "O_O_bonds": 0}, "structure_from_the_learned_potentials": {"cell_angstrom": [10.5, 10.5, 29.0], "elements": "Si O O Si O O O O O O O O O O Si O O O O Si O Si O Si O O O Si O O Si O Si Si O O O O O Si O O Si Si Si Si Si O O O O O O Si Si O O O Si Si Si Si O O O O O O Si Si O O O O O Hf O O Hf Hf O O O Hf Hf O Hf O Hf O O Hf O O O O O O O O O O Hf Hf O Hf O Hf Hf Hf O O Hf O O O O O O O O Hf O O O O O O Hf O O Hf O Hf Hf O Hf O Hf Hf Hf O O O O Y Y O O O Y O O O O Y Ga O Y O O Ga O Y", "tags": "01100000110010110111111101010010011001101110101111100110110000110000011012222112121222122211122222122121112111112111221112112121122211112221212211111111111111111111", "positions_angstrom": [[5.218, 5.362, 7.98], [9.1, 6.484, 12.644], [8.924, 3.438, 9.401], [4.324, 3.213, 6.091], [1.137, 1.319, 5.907], [6.629, 0.207, 6.109], [0.399, 10.289, 8.061], [4.559, 6.758, 7.421], [3.096, 3.261, 10.002], [2.97, 1.744, 12.241], [2.836, 3.386, 5.449], [2.194, 7.564, 6.637], [8.852, 9.141, 9.545], [7.838, 1.337, 8.227], [1.595, 3.318, 9.312], [8.991, 6.094, 10.018], [4.456, 1.588, 6.22], [5.648, 8.861, 13.455], [3.201, 5.108, 13.827], [10.41, 3.138, 14.849], [5.51, 5.201, 9.564], [4.333, 9.885, 9.445], [3.405, 0.516, 10.076], [4.528, 5.386, 12.978], [0.028, 6.51, 5.488], [9.558, 4.323, 14.126], [10.154, 7.907, 7.642], [8.095, 6.308, 11.381], [5.563, 3.87, 5.215], [4.366, 4.037, 7.514], [2.248, 1.65, 13.654], [4.326, 9.26, 6.268], [7.028, 4.199, 5.917], [9.607, 4.877, 9.113], [9.399, 9.646, 12.425], [3.38, 8.829, 8.633], [7.637, 2.713, 6.125], [5.078, 9.108, 10.699], [3.355, 1.82, 14.816], [1.472, 2.885, 6.186], [0.362, 6.743, 14.553], [4.618, 6.843, 12.208], [5.585, 8.152, 11.942], [0.607, 7.782, 6.319], [9.513, 5.941, 14.123], [0.201, 0.11, 6.44], [9.447, 9.985, 10.861], [4.887, 4.159, 11.916], [0.5, 3.805, 16.226], [3.748, 3.962, 16.474], [7.048, 7.561, 11.472], [1.792, 2.91, 7.777], [9.182, 0.542, 6.128], [6.042, 4.189, 10.754], [8.041, 2.088, 9.651], [9.522, 5.233, 7.538], [6.608, 2.726, 10.247], [1.123, 1.995, 10.202], [10.381, 8.952, 8.874], [7.81, 1.194, 6.625], [5.103, 0.162, 6.661], [3.623, 8.076, 7.208], [0.693, 4.648, 9.489], [8.797, 1.017, 10.634], [5.194, 0.178, 8.269], [0.514, 9.245, 5.604], [6.644, 5.122, 7.212], [0.252, 3.848, 5.712], [9.777, 5.136, 5.951], [2.696, 1.801, 10.678], [7.276, 4.926, 11.511], [8.309, 4.967, 5.229], [7.113, 3.658, 16.409], [5.457, 8.49, 21.96], [5.458, 5.771, 21.776], [1.96, 7.025, 23.358], [1.959, 5.772, 21.776], [3.9, 9.781, 15.991], [9.04, 6.139, 19.681], [5.455, 1.77, 23.349], [7.254, 9.819, 20.035], [3.705, 0.477, 23.714], [3.672, 9.927, 20.199], [7.206, 9.608, 22.246], [0.207, 4.362, 22.264], [1.954, 3.245, 21.967], [3.637, 8.404, 17.625], [7.204, 2.917, 23.783], [8.954, 1.77, 23.352], [8.957, 3.248, 21.971], [8.74, 10.104, 17.947], [3.698, 3.408, 18.42], [7.176, 1.818, 19.968], [7.206, 8.172, 23.78], [1.95, 0.521, 21.763], [8.961, 5.776, 21.782], [8.954, 0.523, 21.763], [1.959, 8.492, 21.96], [1.767, 7.302, 17.749], [0.205, 2.916, 23.785], [5.455, 0.519, 21.762], [5.456, 4.499, 18.424], [3.707, 4.36, 22.256], [2.031, 0.722, 19.669], [0.141, 4.635, 20.038], [5.537, 5.984, 19.718], [3.708, 8.173, 23.779], [2.006, 6.101, 19.611], [7.097, 3.264, 18.574], [0.221, 3.384, 18.346], [7.182, 7.179, 19.765], [3.88, 7.096, 19.267], [5.458, 7.024, 23.359], [5.367, 9.35, 18.309], [0.304, 7.196, 19.852], [3.732, 1.879, 19.796], [7.204, 0.475, 23.719], [3.71, 5.728, 23.731], [8.884, 2.214, 18.044], [1.941, 2.047, 17.93], [3.984, 7.082, 16.162], [3.708, 9.608, 22.242], [7.297, 4.631, 20.151], [3.644, 4.68, 20.151], [7.208, 5.728, 23.736], [9.088, 7.513, 18.043], [8.958, 8.494, 21.968], [0.166, 9.87, 19.92], [8.945, 0.769, 19.651], [5.457, 3.244, 21.964], [0.215, 5.729, 23.739], [1.954, 1.77, 23.35], [6.632, 6.709, 17.253], [5.4, 0.523, 19.62], [7.292, 8.594, 18.181], [5.567, 1.907, 17.991], [0.209, 9.61, 22.244], [0.202, 0.475, 23.719], [8.96, 7.027, 23.364], [0.24, 8.668, 18.159], [7.207, 4.362, 22.261], [0.226, 1.906, 19.784], [3.705, 2.918, 23.78], [0.212, 8.173, 23.778], [0.35, 9.439, 16.207], [7.988, 1.032, 16.237], [5.189, 3.236, 15.11], [6.212, 1.26, 14.918], [9.636, 1.766, 15.173], [1.114, 2.797, 13.81], [2.336, 5.526, 15.832], [0.511, 9.341, 10.37], [8.279, 6.344, 15.151], [5.72, 5.299, 14.127], [1.58, 0.183, 13.975], [6.012, 7.216, 15.197], [7.852, 5.367, 16.657], [1.953, 4.659, 18.217], [2.072, 0.506, 16.219], [8.925, 4.81, 18.084], [2.147, 9.85, 18.114], [5.445, 10.131, 15.032], [6.875, 9.276, 16.023], [0.158, 9.024, 14.06]]}, "structure_after_r2SCAN": {"cell_angstrom": [10.5, 10.5, 29.0], "elements": "Si O O Si O O O O O O O O O O Si O O O O Si O Si O Si O O O Si O O Si O Si Si O O O O O Si O O Si Si Si Si Si O O O O O O Si Si O O O Si Si Si Si O O O O O O Si Si O O O O O Hf O O Hf Hf O O O Hf Hf O Hf O Hf O O Hf O O O O O O O O O O Hf Hf O Hf O Hf Hf Hf O O Hf O O O O O O O O Hf O O O O O O Hf O O Hf O Hf Hf O Hf O Hf Hf Hf O O O O Y Y O O O Y O O O O Y Ga O Y O O Ga O Y", "tags": "01100000110010110111111101010010011001101110101111100110110000110000011012222112121222122211122222122121112111112111221112112121122211112221212211111111111111111111", "positions_angstrom": [[5.218, 5.362, 7.98], [9.243, 6.586, 12.432], [9.006, 3.43, 9.388], [4.324, 3.213, 6.091], [1.137, 1.319, 5.907], [6.629, 0.207, 6.109], [0.399, 10.289, 8.061], [4.559, 6.758, 7.421], [3.18, 3.338, 9.879], [3.322, 1.819, 12.073], [2.836, 3.386, 5.449], [2.194, 7.564, 6.637], [8.843, 9.173, 9.507], [7.838, 1.337, 8.227], [1.637, 3.387, 9.295], [9.002, 6.131, 9.894], [4.456, 1.588, 6.22], [5.686, 8.834, 13.294], [3.094, 5.261, 13.495], [10.562, 3.121, 14.462], [5.556, 5.229, 9.546], [4.313, 9.908, 9.407], [3.32, 0.528, 9.932], [4.505, 5.41, 12.798], [0.028, 6.51, 5.488], [9.7, 4.299, 13.723], [10.154, 7.907, 7.642], [8.145, 6.362, 11.259], [5.563, 3.87, 5.215], [4.366, 4.037, 7.514], [2.435, 1.635, 13.384], [4.326, 9.26, 6.268], [7.028, 4.199, 5.917], [9.651, 4.88, 9.09], [9.331, 9.65, 12.386], [3.38, 8.829, 8.633], [7.637, 2.713, 6.125], [5.104, 9.179, 10.634], [3.458, 1.779, 14.616], [1.472, 2.885, 6.186], [0.483, 6.674, 14.338], [4.689, 6.84, 11.994], [5.633, 8.162, 11.795], [0.607, 7.782, 6.319], [9.637, 5.912, 13.864], [0.201, 0.11, 6.44], [9.418, 9.998, 10.832], [4.94, 4.133, 11.832], [0.612, 3.804, 15.841], [3.857, 3.964, 16.105], [7.105, 7.609, 11.33], [1.792, 2.91, 7.777], [9.182, 0.542, 6.128], [6.114, 4.214, 10.711], [8.091, 2.104, 9.628], [9.522, 5.233, 7.538], [6.675, 2.752, 10.221], [1.209, 2.105, 10.258], [10.381, 8.952, 8.874], [7.81, 1.194, 6.625], [5.103, 0.162, 6.661], [3.623, 8.076, 7.208], [0.743, 4.718, 9.463], [8.841, 1.041, 10.614], [5.194, 0.178, 8.269], [0.514, 9.245, 5.604], [6.644, 5.122, 7.212], [0.252, 3.848, 5.712], [9.777, 5.136, 5.951], [2.817, 1.885, 10.571], [7.34, 4.978, 11.46], [8.309, 4.967, 5.229], [7.244, 3.602, 16.037], [5.573, 8.448, 21.536], [5.574, 5.729, 21.352], [2.076, 6.984, 22.934], [2.075, 5.73, 21.352], [3.99, 9.785, 15.73], [9.148, 6.087, 19.285], [5.571, 1.728, 22.925], [7.397, 9.782, 19.615], [3.821, 0.435, 23.29], [3.766, 9.868, 19.751], [7.322, 9.566, 21.822], [0.323, 4.321, 21.84], [2.07, 3.203, 21.543], [3.717, 8.411, 17.337], [7.32, 2.876, 23.359], [9.07, 1.728, 22.928], [9.073, 3.207, 21.547], [8.932, 10.018, 17.564], [3.741, 3.397, 18.021], [7.298, 1.768, 19.591], [7.322, 8.13, 23.356], [2.066, 0.48, 21.339], [9.077, 5.734, 21.358], [9.07, 0.481, 21.339], [2.075, 8.45, 21.536], [1.863, 7.263, 17.38], [0.321, 2.875, 23.361], [5.571, 0.477, 21.338], [5.554, 4.368, 18.062], [3.823, 4.318, 21.832], [2.132, 0.696, 19.269], [0.265, 4.598, 19.638], [5.684, 5.936, 19.268], [3.824, 8.132, 23.354], [2.109, 6.068, 19.227], [7.206, 3.167, 18.175], [0.31, 3.348, 17.948], [7.318, 7.144, 19.428], [3.989, 7.034, 18.906], [5.574, 6.982, 22.935], [5.497, 9.256, 17.971], [0.397, 7.168, 19.457], [3.864, 1.822, 19.335], [7.32, 0.434, 23.295], [3.826, 5.687, 23.307], [9.01, 2.136, 17.638], [2.015, 2.015, 17.538], [4.091, 7.095, 15.886], [3.824, 9.567, 21.818], [7.426, 4.588, 19.718], [3.726, 4.632, 19.735], [7.324, 5.687, 23.312], [9.186, 7.429, 17.632], [9.074, 8.453, 21.544], [0.271, 9.829, 19.542], [9.077, 0.724, 19.253], [5.573, 3.202, 21.54], [0.331, 5.688, 23.315], [2.07, 1.728, 22.926], [6.7, 6.587, 17.005], [5.523, 0.47, 19.195], [7.429, 8.554, 17.834], [5.772, 1.761, 17.541], [0.325, 9.568, 21.82], [0.318, 0.434, 23.295], [9.076, 6.985, 22.94], [0.314, 8.618, 17.777], [7.323, 4.321, 21.837], [0.336, 1.88, 19.403], [3.821, 2.876, 23.356], [0.328, 8.131, 23.354], [0.45, 9.368, 15.773], [8.185, 0.912, 15.827], [5.347, 3.143, 14.84], [6.374, 1.182, 14.584], [9.816, 1.741, 14.802], [1.287, 2.773, 13.45], [2.389, 5.553, 15.555], [0.49, 9.31, 10.389], [8.359, 6.269, 14.84], [5.656, 5.28, 13.972], [1.754, 0.155, 13.577], [6.078, 7.178, 14.961], [7.947, 5.302, 16.33], [2.037, 4.636, 17.818], [2.107, 0.459, 15.861], [9.072, 4.741, 17.692], [2.175, 9.814, 17.736], [5.544, 10.103, 14.801], [6.988, 9.208, 15.756], [0.385, 8.919, 13.662]]}, "run_times": ["melt and quench of 2 cells with the learned potential PET-MAD, 64 runs (164 atoms): 2,831 to 5,038 s each on 4 vCPUs (AMD EPYC, Intel Xeon).", "r²SCAN relaxation, 128 runs (164 atoms): 103 to 878 s each on 16 vCPUs (AMD EPYC, Intel Xeon).", "HSE06 single point, 4 runs (164 atoms): 434 to 702 s each on 16 vCPUs (AMD EPYC, Intel Xeon)."]}